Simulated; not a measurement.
{"formula": "NbNiP", "space_group": "Pnma", "property": "Bader charges", "method": {"name": "r²SCAN, with Bader's analysis of the density", "program": "our DFT code", "known_error": "In our tests on over 100 crystals, our DFT code's and VASP's mean charges of an element differed by 0.01 e in the median, and by about 0.3 e at most, in perchlorates, where our DFT code's match a calculation with all the electrons."}, "notes": ["A Bader charge is not an oxidation state: in a salt it's usually smaller, and in an alloy it also counts how the atoms share the space.", "Our own script averages the atoms' charges, and gives any maximum of the density on a bond between two like atoms of a non-metal or metalloid to those atoms.", "Electrons between the atoms, as in an electride, count as an atom's unless the density has a maximum there."], "structure": {"cell": {"a": 6.115, "b": 3.577, "c": 7.058}, "sites": [["Nb", "4c", 0.0209, 0.25, 0.1667], ["Ni", "4c", 0.1508, 0.25, 0.5684], ["P", "4c", 0.2842, 0.25, 0.879]], "relaxed_in": "r²SCAN", "starting_structure": "a calculated one from the Materials Project"}, "values": {"mean_charges_e": {"Nb": 1.21, "Ni": -0.11, "P": -1.09}, "mean_basin_volumes_Å3": {"Nb": 13.0, "Ni": 10.7, "P": 14.9}}, "ground_state": {"method": "r²SCAN", "program": "our DFT code", "energy_above_hull_meV_per_atom": 0, "magnetic_order": "none"}, "run_times": {"this_property": ["Our DFT code, r²SCAN single point with Bader charges (12 atoms, 588 k-points): 31 s on 4 vCPUs (AMD EPYC)."]}}